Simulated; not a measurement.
{"formula": "CrPd6Cu", "space_group": "P4/mmm", "property": "altermagnetism and spin splitting", "method": {"name": "r²SCAN", "program": "dft", "known_error": "Its classing of a given order agreed with a second analysis for all 137 antiferromagnets in our tests, so it is as sure as the calculated order and structure."}, "notes": ["In the calculated order, spins are opposed in all of the Cr–Cr pairs at 3.87 Å and in none at 5.47 Å. The real crystal's pattern can be another.", "The remaining notes are on the crystal's structure and ground state.", "r²SCAN puts the magnetic metals Cr, Fe and Co too low in energy beside many of their compounds, so one that has been made can seem unstable, most of all where that element is among its competing phases.", "r²SCAN can give a metal moments that are too large, or that the real one lacks, and can choose the wrong order."], "values": {"is_altermagnet": false, "largest_spin_moment_within_a_sphere_μB": 3.31}, "structure": {"cell": {"a": 3.868, "c": 7.72}, "sites": [["Cr", "1a", 0, 0, 0], ["Pd", "1c", 0.5, 0.5, 0], ["Pd", "1d", 0.5, 0.5, 0.5], ["Pd", "4i", 0, 0.5, 0.2515], ["Cu", "1b", 0, 0, 0.5]], "relaxed_in": "r²SCAN", "starting_structure": "a calculated one from the Alexandria database"}, "ground_state": {"method": "r²SCAN", "program": "dft", "energy_above_hull_meV_per_atom": 5, "magnetic_order": "antiferromagnetic"}, "notes_on_the_results": {"notes": ["It isn't an altermagnet, since a translation takes one spin's atoms to the other's, which makes the two spins' bands the same at every k-point. None of the orders that were searched is one."]}}